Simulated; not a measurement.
{"formula": "ScPt5Ge", "space_group": "P4/mmm", "property": "electric field gradients and quadrupole couplings", "method": {"name": "r²SCAN", "program": "dft", "known_error": "These runs use's own PAW data, which differ from the ground state's."}, "notes": ["The gradients are for atoms at rest. Vzz is the tensor's principal value of largest size. A coupling is the size of eQVzz/h, for the isotope's tabulated quadrupole moment Q (Stone, IAEA, INDC(NDS)-0833, 2021). A site's number counts its element's sites in the structure's order.", "Spin–orbit coupling is left out, which can move the gradients at and beside Pt. In our tests it moved some heavy elements' by next to nothing, and Bi's in Bi₂Se₃ by over half."], "caution": "Some of these results are doubtful; see the notes after them.", "structure": {"cell": {"a": 3.975, "c": 7.137}, "sites": [["Sc", "1a", 0, 0, 0], ["Pt", "1c", 0.5, 0.5, 0], ["Pt", "4i", 0, 0.5, 0.2825], ["Ge", "1d", 0.5, 0.5, 0.5]], "relaxed_in": "r²SCAN", "starting_structure": "a calculated one from the Alexandria database"}, "values": {"sites": {"Sc": {"Vzz_1e21_V_per_m2": -0.6, "asymmetry": 0.0, "isotope": "45Sc", "quadrupole_coupling_size_MHz": 3.17, "highest_NQR_line_MHz": 0.679}, "Pt1": {"Vzz_1e21_V_per_m2": -14.1, "asymmetry": 0.0, "Vzz_axis": "along c"}, "Pt2": {"Vzz_1e21_V_per_m2": -5.8, "asymmetry": 0.22, "Vzz_axis": "at right angles to c"}, "Ge": {"Vzz_1e21_V_per_m2": 2.09, "asymmetry": 0.0, "isotope": "73Ge", "quadrupole_coupling_size_MHz": 9.91, "highest_NQR_line_MHz": 1.65}}}, "ground_state": {"method": "r²SCAN", "program": "dft", "energy_above_hull_meV_per_atom": 0, "magnetic_order": "none"}, "notes_on_the_results": {"notes": ["By Löwdin's projections in the DFT code, Pt1's d orbitals hold 9.06 electrons, and dxy + dx²−y² − (dxz + dyz)/2 − dz² is +0.04, with z along the axis of Vzz; Pt2's d orbitals hold 9.02 electrons, and dxy + dx²−y² − (dxz + dyz)/2 − dz² is +0.13, with z along the axis of Vzz. These counts move charge from anions to cations, so they compare only between sites with like neighbours, and to about 0.03 electron. A positive imbalance makes Vzz more positive, but uneven p orbitals, which aren't counted, often outweigh it.", "The gradient at Pt1 and Pt2 is what is left of large parts that cancel.", "At Sc and Ge, a coarser mesh of k-points may change the gradient by up to a quarter, or by 0.04 × 10²¹ V/m² where it is small.", "We haven't compared a gradient at Pt1 and Pt2 with measurement, so the known error doesn't cover it."]}, "run_times": {"this_property": ["r²SCAN single point with electric field gradients (7 atoms, 3,468 k-points): 86 s on 4 vCPUs (Intel Xeon).", "r²SCAN single point with electric field gradients on a coarser k-mesh as a check (7 atoms, 1,536 k-points): 56 s on 4 vCPUs (Intel Xeon).", "r²SCAN single point (7 atoms, 810 k-points): 17 s on 4 vCPUs (AMD EPYC).", "Together these used 11 vCPU-minutes."]}}